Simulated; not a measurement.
{"formula": "AgAu", "space_group": "Pmma", "property": "electric field gradients and quadrupole couplings", "method": {"name": "r²SCAN", "program": "dft", "known_error": "These runs use's own PAW data, which differ from the ground state's."}, "notes": ["The gradients are for atoms at rest. Vzz is the tensor's principal value of largest size. A coupling is the size of eQVzz/h, for the isotope's tabulated quadrupole moment Q (Stone, IAEA, INDC(NDS)-0833, 2021).", "Spin–orbit coupling is left out, which can move the gradients at and beside Au. In our tests it moved some heavy elements' by next to nothing, and Bi's in Bi₂Se₃ by over half."], "caution": "Some of these results are doubtful; see the notes after them.", "values": {"sites": {"Ag": {"Vzz_1e21_V_per_m2": 1.56, "asymmetry": 0.43}, "Au": {"Vzz_1e21_V_per_m2": -5.0, "asymmetry": 0.25, "Vzz_axis": "along b (towards a neighbouring Au)", "isotope": "197Au", "quadrupole_coupling_size_MHz": 66.2, "highest_NQR_line_MHz": 33.4}}}, "structure": {"cell": {"a": 4.802, "b": 2.862, "c": 5.069}, "sites": [["Ag", "2e", 0.25, 0, 0.1646], ["Au", "2f", 0.25, 0.5, 0.6663]], "relaxed_in": "r²SCAN", "starting_structure": "a calculated one from the Alexandria database"}, "ground_state": {"method": "r²SCAN", "program": "dft", "energy_above_hull_meV_per_atom": 7, "magnetic_order": "none"}, "notes_on_the_results": {"notes": ["By Löwdin's projections in the DFT code, Au's d orbitals hold 9.80 electrons, and dxy + dx²−y² − (dxz + dyz)/2 − dz² is +0.02, with z along the axis of Vzz. These counts move charge from anions to cations, so they compare only between sites with like neighbours, and to about 0.03 electron. A positive imbalance makes Vzz more positive, but uneven p orbitals, which aren't counted, often outweigh it.", "The gradient at Au is less sure than the known error says. Those of linear gold(I) were 11 to 38% too small, and those of square-planar gold(III) up to 1.9 mm/s off, most of all where the measured one is near zero.", "At Ag, a coarser mesh of k-points may change the gradient by up to a quarter, or by 0.04 × 10²¹ V/m² where it is small.", "The remaining notes are on the crystal's structure and ground state.", "The crystal lies 7 meV per atom above another structure of this formula, one built by analogy with a form of CuAu, in space group P4/mmm."]}, "run_times": {"this_property": ["r²SCAN single point with electric field gradients (4 atoms, 14,144 k-points): 19 s on 16 vCPUs (AMD EPYC).", "r²SCAN single point with electric field gradients on a coarser k-mesh as a check (4 atoms, 5,544 k-points): 73 s on 4 vCPUs (Intel Xeon).", "r²SCAN single point (4 atoms, 3,060 k-points): 76 s on 4 vCPUs (Intel Xeon).", "Together these used 15 vCPU-minutes."]}}